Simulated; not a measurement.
{"formula": "Ni9CuGa2", "space_group": "P4/mmm", "property": "magnetocrystalline anisotropy and orbital moments", "method": {"name": "r²SCAN with spin–orbit coupling, in the projected form, by second variation, summed by tetrahedra, without the spins' canting", "program": "dft", "known_error": "On 20 ferromagnetic metals in our tests, given their measured structures and orders, it had the measured easy direction for 16 and the anisotropy constant within a factor of two for 10, but another order can reverse its sign. r²SCAN has no unique form for spins that can tilt. On 60 random magnets with small cells, in the DFT code but with smearing, older PAW data and coarser k-meshes, the spin–orbit part in its multicollinear form, which we trust less, differed from the projected form's by a median of 21%, and had the other sign for 6."}, "notes": ["The anisotropy is for 0 K, and includes the dipolar energy. We haven't tested the orbital moments against measurements.", "An element's sites are numbered as they come in the structure.", "The remaining notes are on the crystal's structure and ground state.", "r²SCAN can give a metal moments that are too large, or that the real one lacks, and can choose the wrong order."], "values": {"anisotropy_constant_MJ_per_m3": -0.19, "anisotropy_energy_meV_per_magnetic_atom": -0.018, "easy_plane_at_right_angles_to": "c", "direction_is_clear_of_the_k_point_error": true, "field_that_turns_it_out_of_the_plane_T": 1.3, "spin_magnetisation_T": 0.36, "orbital_moments_μB": {"spins along c": {"Ni1": 0.047, "Ni2": 0.023, "Ni3": 0.025, "Ni4": 0.033, "Cu": 0.008}, "spins along a": {"Ni1": 0.037, "Ni2": 0.023, "Ni3": 0.027, "Ni4": 0.037, "Cu": 0.006}}}, "structure": {"cell": {"a": 3.531, "c": 10.548}, "sites": [["Ni", "1a", 0, 0, 0], ["Ni", "2e", 0, 0.5, 0.5], ["Ni", "2g", 0, 0, 0.3324], ["Ni", "4i", 0, 0.5, 0.1641], ["Cu", "1c", 0.5, 0.5, 0], ["Ga", "2h", 0.5, 0.5, 0.3314]], "relaxed_in": "r²SCAN", "starting_structure": "a calculated one from the Alexandria database"}, "ground_state": {"method": "r²SCAN", "program": "dft", "energy_above_hull_meV_per_atom": 27, "magnetic_order": "ferromagnetic"}, "notes_on_the_results": {"notes": ["Spin–orbit coupling is added to the collinear state by second variation. In r²SCAN the spin moments within atomic spheres are Ni1 0.61, Ni2 0.40, Ni3 0.45, Ni4 0.55, Cu 0.08 μB.", "The spins lie in the plane at right angles to c. Along c they cost 0.0177 meV per magnetic atom more, so K = −0.194 MJ/m³, to within about 0.077 from the k-points and how they are summed.", "In meV per magnetic atom, the energy along a less that along c is made of −0.0035 from spin–orbit coupling in second variation with smearing, −0.0140 from removing the smearing and −0.0002 from the dipolar fields between the atoms (without a sample's shape). Half the change in each element's spin–orbit energy is Ni −0.0082, Cu +0.0050, Ga +0.0005. That splits what two elements cause together equally between them, and would add up to the first part if second order were exact. The shares leave out what removing the smearing adds, so they are at best a rough guide to which element causes the anisotropy.", "Orbital moments are means over a site's atoms, projected on orthogonalised (Löwdin) atomic orbitals, in second variation, and positive where parallel to the atom's spin.", "As a magnet it has no easy axis, and so no magnetic hardness.", "The dipolar part is summed over the spin density of the run without spin–orbit coupling. It leaves out each atom's field on itself, taking an atom to be all the points that lie nearest to it.", "In its projected form, r²SCAN sees the spin density only along the direction that is being tested, so a tilt of the spins away from that direction has no exchange field. Symmetry lets the spins cant when they lie along some of these directions. The projected form leaves out the energy of that canting, which can exceed the whole anisotropy, and reverse its sign.", "The finest k-mesh has 7,776 points. The directions' energies are summed on it by tetrahedra, which have no smearing but converge more slowly with the k-mesh. The density, the spin and orbital moments and the elements' shares have a Gaussian smearing of 0.1 eV. The PAW data and the cutoff, of 528 eV, are the defaults of the DFT code."]}, "run_times": {"this_property": ["r²SCAN single point (12 atoms, 288 k-points, spin-polarised): 69 s on 4 vCPUs (Intel Xeon).", "NumPy and SciPy, dipolar sum over the spin density: 11 s on 4 vCPUs (Intel Xeon).", "r²SCAN single point with force-theorem magnetic anisotropy, continued from the converged state, 2 runs (12 atoms, 288 k-points, spin-polarised): 10 min (2,304-point k-mesh for the non-self-consistent bands) and 23 min (7,776-point k-mesh for the non-self-consistent bands) on 4 vCPUs (Intel Xeon).", "Together these used 2.3 vCPU-hours."]}}